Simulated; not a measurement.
{"subject": "Diffusion of one Co adatom on bare C54-TiSi₂(001)", "series": ["Adatoms on bare C54-TiSi₂(001), in which the adatom changes", "Co adatoms on bare faces of compounds and semiconductors, in which the substrate changes"], "substrate": "The cell has Ti₃₂Si₆₄ and one adatom, in 12.55 × 12.62 Å at 98°, and is 22.0 Å high. The slab was cut from the bulk crystal, with 4 atomic layers. The lowest 2 are held at the bulk's places. Its lattice constants are r²SCAN+rVV10's. This four-layer slab takes a slight (2×1) distortion, which is calculated and not a measured one. This clean face is only metastable. The clean slab was relaxed in each semilocal method, also from one random shake, which found nothing lower by over 0.02 eV.", "method": {"r²SCAN+rVV10": "Plane-wave PAW in the DFT code, with a cutoff of 510 eV (the middle of a smooth one), 3 × 3 k-points centred on Γ, Gaussian smearing of 0.15 eV extrapolated to zero, and a dipole correction. Spin is collinear, with a free moment. Each site and saddle is converged to 0.03 eV/Å on DFT's own forces, and each saddle's DFT curvature along its path is negative or nearly zero, unless a doubt says otherwise. Forces had an SCF tolerance of 1e-6 eV an atom, which is looser than the default. Each energy had the default, and the program's search for lower electronic states.", "rev-vdW-DF2": "Converged in the same way in the same cell, with a cutoff of 420 eV. r²SCAN+rVV10's points didn't give its barriers, so it had a search of its own, from those paths.", "RPBE": "Converged in the same way in the same cell, with a cutoff of 420 eV. r²SCAN+rVV10's points didn't give its barriers, so it had a search of its own, from those paths.", "search": "The learned potential PET-OMat-S v1.0.0, corrected to this case's 139 r²SCAN+rVV10 points, proposed the structures. From 14 unlike places it found 8 sites and traced 17 paths between sites. Exchange with the surface's atoms isn't covered. Every energy here is DFT's, but which sites a saddle joins, and the stability of each point in other directions, rest on that corrected potential.", "left_out": "The energies have no zero-point or thermal part, and no spin–orbit coupling. The cell is neutral, and the surface has no defects but those named."}, "known_errors": ["Against 87 measured barriers on flat faces, mostly of metals, r²SCAN+rVV10's median error is 26% (0.08 eV), more often too high than too low, which misses our mark of 20%. Between cases that share an adatom or a substrate and differ by over 0.1 eV, it has the right order in 169 of 186 pairs, with a mean error of 47% of the mean difference. The measurements have errors too, and those of different laboratories sometimes differ severalfold. Only 9 of them aren't on metals (Ge(001), Si(001), TiO2(110), graphene), and there the median error is 31% (0.09 eV), or 26% in PBEsol.", "Against 26 measured adsorption energies of metal atoms, nearly all on metals, r²SCAN+rVV10's median error is 26% (0.53 eV; always guessing the measured median gives 15%), and it binds too strongly in 21. That misses our mark of 10%.", "A harder search from other starts, begun on another potential, was made for 19 random cases of this sort (4 slower ones, on the less symmetric faces above all, had not ended, and may do worse). It changed 1 of 18 barriers by over 0.03 eV (+0.12 eV), and 3 more had a value in only one of the searches. Rearranged structures are only met by chance, and it met one over 0.1 eV below the usual search's lowest in 4 of those cases. In one its lowest site was 0.1 eV (3%) lower.", "Thicker or wider slabs of this sort weren't tried with an adatom."], "meanings": "An adsorption energy is from the clean slab and the free atom, and is negative where the atom binds. A barrier for hopping is the highest saddle on the lowest route that was found from the adatom's lowest site to a copy of it, less that site's energy. A structure counts as rearranged, and not as a site, if an atom of the slab has left its place, or if the adatom lies over 2 Å below where it would touch the slab from above (by covalent radii).", "doubts": ["Some of these results are doubtful; see the notes after them."], "energies_eV": {"barrier for hopping, in the easiest direction": {"RPBE": 0.313}, "barrier for hopping, in any other direction": {"rev-vdW-DF2": 0.275, "RPBE": 0.313}, "adsorption energy": {"r²SCAN+rVV10": -4.18, "rev-vdW-DF2": -4.61, "RPBE": -3.8}, "adsorption energy in the rearranged structure": {"r²SCAN+rVV10": -6.57}}, "not_found": ["The barrier for hopping in the easiest direction isn't given in r²SCAN+rVV10, as r²SCAN+rVV10's lowest route runs below the site from which it starts, by 0.16 eV on the corrected potential, so the atom may be trapped on the way. That route's top lies 0.47 eV above the site.", "The barrier for hopping in the easiest direction isn't given in rev-vdW-DF2, as rev-vdW-DF2's lowest route runs below the site from which it starts, by 0.26 eV on the corrected potential, so the atom may be trapped on the way. That route's top lies 0.28 eV above the site.", "The barrier for hopping in any other direction isn't given in r²SCAN+rVV10, as r²SCAN+rVV10's lowest route runs below the site from which it starts, by 0.34 eV on the corrected potential, so the atom may be trapped on the way. That route's top lies 0.51 eV above the site."], "agreement_between_methods": ["The adsorption energy spans 0.810 eV among these 3 methods, or 19% of their mean size.", "They agree on the sign of each energy that more than one of them gives."], "sites_and_saddles_in_r²SCAN+rVV10": {"lowest site": {"nearest_neighbours_A": "1 Si at 2.21, 1 Si at 2.23, 1 Si at 2.41, 1 Ti at 2.49", "height_over_the_clean_slab's_outermost_atom_A": 1.26, "most_displaced_atom_of_the_slab": "Si, by 1.36 Å, with its neighbours 1 Si at 2.36, 1 Co at 2.41, 1 Si at 2.41, 1 Si at 2.44, 1 Ti at 2.61, 1 Ti at 2.64, 1 Ti at 2.96, 1 Ti at 2.98 Å", "adatom's_Bader_charge_e": -0.34, "adatom's_Hirshfeld_moment_muB": 1.53, "cell's_moment_muB": 1.04, "change_in_the_work_function_eV": 0.12, "atoms_around_the_adatom_A": "Co 0.00 0.00 0.00; Si 1.42 -1.65 -0.34; Si -1.88 -0.12 -1.20; Si 1.79 0.39 -1.56; Ti -0.20 2.07 -1.37; Ti -0.80 -2.80 -1.31; Si 0.46 0.67 -3.50; Si -2.86 2.24 -1.29; Si -1.26 -1.43 -3.37; Ti 1.45 -1.97 -3.32"}, "saddle of the hop in the easiest direction, whose barrier isn't given": {"energy_over_the_lowest_site_eV": 0.467, "nearest_neighbours_A": "1 Si at 2.14, 1 Si at 2.34, 1 Ti at 2.35", "height_over_the_clean_slab's_outermost_atom_A": 1.06, "most_displaced_atom_of_the_slab": "Si, by 0.81 Å", "adatom's_Bader_charge_e": -0.56, "adatom's_Hirshfeld_moment_muB": 1.3, "cell's_moment_muB": 0.48, "change_in_the_work_function_eV": 0.11, "adatom's_rough_share_of_the_motion_along_the_path": 0.36, "atoms_around_the_adatom_A": "Co 0.00 0.00 0.00; Si -1.33 -1.04 -1.32; Si -1.36 1.76 -0.74; Ti 1.30 1.60 -1.14; Si 1.83 -1.12 -0.98; Ti 0.02 -3.18 -1.15; Ti -1.29 0.73 -3.19; Si 1.47 0.17 -3.23; Ti -3.64 0.07 -1.13; Si -0.36 -1.89 -3.31; Si 0.06 3.89 -1.16; Si 3.83 0.78 -1.15; Si -3.11 -2.57 -1.07"}, "saddle of the hop in another direction, whose barrier isn't given": {"energy_over_the_lowest_site_eV": 0.507, "nearest_neighbours_A": "1 Si at 2.15, 1 Si at 2.17, 1 Ti at 2.27", "height_over_the_clean_slab's_outermost_atom_A": 1.04, "most_displaced_atom_of_the_slab": "Si, by 0.52 Å", "adatom's_Bader_charge_e": -0.83, "adatom's_Hirshfeld_moment_muB": 0.98, "cell's_moment_muB": 0.61, "change_in_the_work_function_eV": 0.05, "adatom's_rough_share_of_the_motion_along_the_path": 0.33, "atoms_around_the_adatom_A": "Co 0.00 0.00 0.00; Si -1.44 1.11 -1.15; Si 0.18 -1.94 -0.96; Ti 1.94 0.39 -1.10; Ti -2.61 -1.28 -1.11; Ti -0.39 -0.40 -3.11; Si 0.96 2.98 -1.02; Si 2.72 -2.17 -1.11; Si 1.34 1.71 -3.20; Si 2.33 -0.96 -3.23; Si -3.83 1.06 -1.09; Si -1.23 2.22 -3.25; Ti -1.76 3.61 -1.09"}, "other site 1": {"energy_over_the_lowest_site_eV": 0.097, "nearest_neighbours_A": "1 Si at 2.19, 1 Si at 2.27, 1 Ti at 2.38", "height_over_the_clean_slab's_outermost_atom_A": 1.37, "most_displaced_atom_of_the_slab": "Si, by 1.25 Å, with its neighbours 1 Si at 2.41, 1 Si at 2.42, 1 Si at 2.43, 1 Ti at 2.53, 1 Ti at 2.64, 1 Si at 2.68, 1 Ti at 2.90, 1 Ti at 2.99 Å", "adatom's_Bader_charge_e": -0.53, "adatom's_Hirshfeld_moment_muB": 1.2, "cell's_moment_muB": 0.85, "change_in_the_work_function_eV": 0.11, "atoms_around_the_adatom_A": "Co 0.00 0.00 0.00; Si -1.47 -0.49 -1.55; Si 1.74 -0.87 -1.16; Ti 0.71 1.75 -1.44; Si -1.77 1.57 -0.48; Ti -0.25 -2.71 -1.46; Si 1.10 0.57 -3.58; Si 3.43 1.24 -1.46; Si -0.73 -1.44 -3.60; Ti -1.67 1.23 -3.46; Si -3.14 -2.21 -1.39; Si -1.17 3.58 -1.69"}, "other site 2": {"energy_over_the_lowest_site_eV": 0.249, "nearest_neighbours_A": "1 Si at 2.17, 1 Si at 2.18, 1 Ti at 2.45", "height_over_the_clean_slab's_outermost_atom_A": 1.44, "most_displaced_atom_of_the_slab": "Si, by 0.30 Å", "adatom's_Bader_charge_e": -0.72, "adatom's_Hirshfeld_moment_muB": 1.18, "cell's_moment_muB": 0.72, "change_in_the_work_function_eV": -0.06, "atoms_around_the_adatom_A": "Co 0.00 0.00 0.00; Si -1.67 0.11 -1.38; Si 1.56 -0.75 -1.32; Ti 0.40 1.89 -1.50; Ti -0.52 -2.51 -1.53; Si 3.18 1.34 -1.53; Si -2.40 2.55 -1.48; Si 0.89 0.71 -3.64; Si -1.00 -1.26 -3.62; Si -3.27 -1.90 -1.52; Si 2.30 -3.10 -1.47"}, "other site 3": {"energy_over_the_lowest_site_eV": 0.398, "nearest_neighbours_A": "2 Si at 2.15, 1 Ti at 2.37", "height_over_the_clean_slab's_outermost_atom_A": 1.19, "most_displaced_atom_of_the_slab": "Si, by 0.52 Å", "adatom's_Bader_charge_e": -0.92, "adatom's_Hirshfeld_moment_muB": 1.38, "cell's_moment_muB": 2.14, "change_in_the_work_function_eV": 0.08, "atoms_around_the_adatom_A": "Co 0.00 0.00 0.00; Si -0.23 1.76 -1.20; Si 1.06 -1.41 -1.23; Ti -1.92 -0.63 -1.24; Ti 2.52 0.93 -1.27; Ti 0.30 0.14 -3.27; Si -0.99 -3.30 -1.18; Si -2.90 2.08 -1.17; Si 1.61 3.58 -1.19; Si -1.43 -2.00 -3.33; Si 3.55 -1.79 -1.16; Si -2.42 0.72 -3.33"}, "rearranged structure": {"energy_over_the_lowest_site_eV": -2.39, "place": "beneath the surface", "nearest_neighbours_A": "1 Si at 2.19, 1 Si at 2.21, 1 Si at 2.24, 1 Si at 2.29, 1 Si at 2.41, 1 Ti at 2.53, 1 Ti at 2.56, 1 Ti at 2.76, 1 Ti at 2.96", "height_over_the_clean_slab's_outermost_atom_A": -0.52, "most_displaced_atom_of_the_slab": "Si, by 1.27 Å, with its neighbours 1 Si at 2.39, 1 Co at 2.41, 1 Si at 2.42, 1 Ti at 2.54, 1 Si at 2.54, 1 Ti at 2.57, 1 Ti at 2.89 Å", "adatom's_Bader_charge_e": -1.12, "adatom's_Hirshfeld_moment_muB": 0.0, "change_in_the_work_function_eV": 0.16, "atoms_around_the_adatom_A": "Co 0.00 0.00 0.00; Si 1.07 1.66 0.93; Si -1.28 0.42 -1.76; Si 1.47 -0.22 -1.67; Si -0.47 -1.79 1.35; Si -2.30 -0.66 0.30; Ti -1.70 1.80 0.48; Ti 2.02 -1.49 0.51; Ti -0.39 -2.25 -1.55; Ti 0.54 2.41 -1.63; Si 3.57 0.74 0.50; Si 0.25 -3.78 0.44; Si 0.12 3.81 0.49; Si -3.12 -1.79 -1.67; Si 2.35 -2.82 -1.66; Si -2.19 2.97 -1.68; Si 0.58 -1.25 -3.82; Si -0.38 1.36 -3.82; Si 3.26 1.88 -1.66; Ti -2.62 -3.20 0.52"}}, "in_the_other_searches": {"rev-vdW-DF2": {"lowest site": {"nearest_neighbours_A": "1 Si at 2.16, 1 Si at 2.18, 1 Ti at 2.34", "size_of_the_adatom's_moment_muB": 0.0}, "saddle of the easiest hop": {"nearest_neighbours_A": "1 Si at 2.12, 1 Ti at 2.22", "size_of_the_adatom's_moment_muB": 0.0}}, "RPBE": {"lowest site": {"nearest_neighbours_A": "1 Si at 2.18, 1 Si at 2.19, 1 Ti at 2.41", "size_of_the_adatom's_moment_muB": 0.0}, "saddle of the easiest hop": {"nearest_neighbours_A": "1 Si at 2.13, 1 Ti at 2.25", "size_of_the_adatom's_moment_muB": 0.0}}}, "clean_surface": {"work_function_eV": {"r²SCAN+rVV10": 3.84, "rev-vdW-DF2": 4.03, "RPBE": 3.66}, "top_layer's_d_band_centre_from_the_Fermi_level_eV": {"r²SCAN+rVV10": {"Ti": 1.0}}}, "free_atom": {"moment_muB": {"r²SCAN+rVV10": 3.0, "rev-vdW-DF2": 3.0, "RPBE": 3.0}}, "notes_on_the_results": {"doubts": ["r²SCAN+rVV10 converged on a lower minimum than the one given, which the search's last paths don't include, so it may have missed a lower site.", "The search met a structure in which the atom has gone beneath the surface, or displaced or reacted with its atoms, and which is 2.39 eV lower in r²SCAN+rVV10, 2.17 eV lower in rev-vdW-DF2 and 1.89 eV lower in RPBE. So any barriers are those of a metastable adatom, and the barrier to that structure, which wasn't calculated, may be lower.", "In r²SCAN+rVV10 a path between sites that is lower than the hop leads down into a rearranged structure, on the corrected potential. It wasn't counted as a hop, so the atom may well sink or react before it hops, and no rates are given.", "The methods give the adatom unlike spins at its lowest site, with 1.5 μB in r²SCAN+rVV10, 0.0 μB in rev-vdW-DF2 and 0.0 μB in RPBE."]}, "run_times": ["r²SCAN+rVV10 relaxation of a clean slab (96 atoms): 609 s on 16 vCPUs (AMD EPYC).", "search for sites and paths on the learned potential PET-OMat-S v1.0.0 (97 atoms): 180 s on 8 vCPUs (Intel Xeon).", "r²SCAN+rVV10 single points that steer the search in the DFT code, 22 runs (97 atoms): 17 to 43 s each on one H100.", "search for sites and paths on the learned potential PET-OMat-S v1.0.0, corrected to the DFT points so far, 13 runs (97 atoms): 396 to 3,483 s each on 8 vCPUs (AMD EPYC, Intel Xeon).", "r²SCAN+rVV10 points that settle a minimum, and its search for lower states, in the DFT code, 9 runs (97 atoms): 59 to 128 s each on one H100.", "r²SCAN+rVV10 points that settle a saddle, and its search for lower states, in the DFT code, 13 runs (97 atoms): 53 to 166 s each on one H100.", "search for sites and paths on the learned potential PET-OMat-S v1.0.0, corrected to the DFT points so far, 6 runs (97 atoms): 466 to 1,114 s each on 16 vCPUs (AMD EPYC, Intel Xeon).", "r²SCAN+rVV10 single point of a clean slab, with the search for lower states, in the DFT code (96 atoms): 41 s on one H100.", "r²SCAN+rVV10 states of a free atom in the DFT code (1 atoms): 152 s on 8 vCPUs (AMD EPYC).", "rev-vdW-DF2 relaxation of a clean slab, 2 runs (96 atoms): 63 to 347 s each on 16 vCPUs (AMD EPYC).", "rev-vdW-DF2 single point of a clean slab, with the search for lower states, in the DFT code (96 atoms): 359 s on 16 vCPUs (AMD EPYC).", "rev-vdW-DF2 states of a free atom in the DFT code (1 atoms): 109 s on 8 vCPUs (AMD EPYC).", "rev-vdW-DF2 points that settle a saddle, and its search for lower states, in the DFT code, 13 runs (97 atoms): 38 to 166 s each on one H100.", "rev-vdW-DF2 points that settle a minimum, and its search for lower states, in the DFT code, 7 runs (97 atoms): 38 to 78 s each on one H100.", "rev-vdW-DF2 single points that steer the search in the DFT code, 18 runs (97 atoms): 12 to 27 s each on one H100.", "RPBE relaxation of a clean slab, 2 runs (96 atoms): 68 to 355 s each on 16 vCPUs (AMD EPYC).", "RPBE single point of a clean slab, with the search for lower states, in the DFT code (96 atoms): 402 s on 16 vCPUs (AMD EPYC).", "RPBE states of a free atom in the DFT code (1 atoms): 30 s on 8 vCPUs (AMD EPYC).", "RPBE points that settle a saddle, and its search for lower states, in the DFT code, 9 runs (97 atoms): 42 to 105 s each on one H100.", "RPBE points that settle a minimum, and its search for lower states, in the DFT code, 7 runs (97 atoms): 39 to 57 s each on one H100.", "RPBE single points that steer the search in the DFT code, 14 runs (97 atoms): 13 to 20 s each on one H100."]}